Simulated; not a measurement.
{"formula": "K2AgAuTe2", "space_group": "P-6m2", "property": "lattice thermal conductivity", "of": {"temperature_K": 600}, "method": {"name": "the phonons' Boltzmann equation with three-phonon, four-phonon and isotope scattering but none by electrons, and wave-like tunnelling between branches, on forces from r²SCAN+rVV10", "program": "The DFT code, phono3py 4.13 and FourPhonon 1.3, with our own scripts for the force constants", "known_error": "In our tests near 300 K, some in PBEsol, crystals that were too anharmonic for this method or had imaginary modes came out at 0.3 to 4 times the measured value."}, "notes": ["Ag and Au are ordered here on sites with like surroundings, over which a real sample may mix them at random. The conductivity is the ordered model's. Scattering by disorder is left out, so the disordered alloy's may be several times lower, above all where it mixes unlike masses.", "An element's sites are numbered in the order in which the structure lists them.", "The supercells' electrons are smeared by 0.2 eV, which weakens any anomaly that comes from the Fermi surface.", "Wavevectors q are in the reciprocal axes of the conventional cell.", "The values leave out spin–orbit coupling.", "The remaining notes are on the crystal's structure and ground state.", "r²SCAN+rVV10 puts Cu's and Ag's filled d levels too high, so such a compound's gap is typically 0.6 to 1.1 eV too narrow, and can close."], "caution": "Some of these results are doubtful; see the notes after them.", "structure": {"cell": {"a": 4.73, "c": 9.45}, "sites": [["K", "2g", 0, 0, 0.2504], ["Ag", "1c", "1/3", "2/3", 0], ["Au", "1f", "2/3", "1/3", 0.5], ["Te", "1d", "1/3", "2/3", 0.5], ["Te", "1e", "2/3", "1/3", 0]], "relaxed_in": "r²SCAN+rVV10", "starting_structure": "a calculated one from the Open Quantum Materials Database"}, "values": {"conductivity_W_per_m_K": null}, "ground_state": {"method": "r²SCAN+rVV10", "program": "dft", "energy_above_hull_meV_per_atom": 2, "magnetic_order": "none"}, "notes_on_the_results": {"notes": ["The conductivity isn't settled, since in displacements as large as thermal motion's at 600 K the cubic forces are 41.5% of the harmonic ones, and we trust force constants of the lattice at rest only up to 30%. The fitted force constants give no imaginary phonon.", "Its phonons' widths are on average 11.0% of their frequencies, where we trust this perturbation theory only up to 8%. Without four-phonon scattering, whose calculated rates are unsure once they are so high, the mean width would be 7.3%. The solution itself came to 0.54 W/(m K), as a mean over directions. That and the figures below may be far off, and count as no values. In our tests, crystals that were too anharmonic mostly came out at 0.4 to 0.9 times their measured conductivities, but CuI at 4 times. The force constants were fitted to the forces in 124 randomly displaced supercells, without the long-range forces of Born charges, which need a gap.", "By direction, the solution came to 0.67 W/(m K) in the plane of a and b, and 0.28 along c.", "In r²SCAN+rVV10 the crystal has no gap, or one of under 0.1 eV. Heat that electrons carry, which is most of a good metal's, is left out, and so is their scattering of phonons. In our test, InAs, InSb and black phosphorus, whose calculated gaps are under 0.1 eV, came within 13% of their measured conductivities. Cu, TiC and θ-TaN came within 15% of the lattice's part in published calculations that have that scattering, but W was 4 times as high. Al was about 2 to 3.5 times as high as published even without it. TiN, HfN, TaC and NbC, which were checked for their high values, were 4 to 9 times as high as published lattice parts.", "The heat capacity is 1.35 MJ/(m³ K). In displacements as large as classical thermal motion's, the cubic forces are 41% of the harmonic ones. The strongest bonds set that figure, which says little of a loosely held atom. Over all the modes, most of which carry little heat, the phonons' widths are on average 11.0% of their frequencies, and would be 7.3% without four-phonon scattering. Four-phonon collisions make 26% of the scattering of those that carry the heat.", "Half of the heat is carried by phonons below 28 cm⁻¹, and nine tenths below 75, in a spectrum that reaches 173. Half is carried by free paths of over 11 nm, in modes that hold 0.67% of the heat capacity. Half is carried by phonons that are faster than 1.7 km/s, and half by those that live longer than 5.6 ps. These medians follow whichever modes still carry the heat, so more scattering can raise them. Those figures are of the mean over directions. In the worst one, half of the heat is carried by modes that hold 0.08% of the heat capacity, and the carriers' velocities have a median component that way of 1.1 km/s, and their lifetimes a median of 19 ps. In the best, those are 0.57%, 1.5 km/s and 5.0 ps.", "By frequency, in steps of 20 cm⁻¹ from zero, the shares of the heat are 36, 33, 15, 7, 4 and 2%, with 3% above 120. By branch, counted from the lowest at each wavevector, the first 6 carry 16, 22, 31, 3, 7 and 5%, and the other 12 together 16%.", "These are the 8 modes with the largest shares of the heat on this mesh of 2,601 wavevectors, each with its number of equivalent wavevectors, its frequency, speed and lifetime, and their joint share: branch 3 at q = (1/17, 0, 0), ×6, 19 cm⁻¹, 3.8 km/s, 32 ps, 9.8%; branch 3 at q = (1/17, 0, 1/9), ×12, 20 cm⁻¹, 3.5 km/s, 13 ps, 5.6%; branch 2 at q = (1/17, 0, 0), ×6, 9 cm⁻¹, 1.8 km/s, 53 ps, 3.8%; branch 3 at q = (0, 0, 1/9), ×2, 8 cm⁻¹, 2.1 km/s, 140 ps, 3.6%; branch 1 at q = (1/17, 0, 1/9), ×12, 10 cm⁻¹, 1.6 km/s, 30 ps, 2.5%; branch 2 at q = (1/17, 0, 1/9), ×12, 11 cm⁻¹, 1.7 km/s, 23 ps, 2.4%; branch 1 at q = (1/17, 0, 2/9), ×12, 15 cm⁻¹, 1.5 km/s, 35 ps, 2.2%; branch 3 at q = (1/17, 1/17, 1/9), ×12, 32 cm⁻¹, 3.0 km/s, 7.5 ps, 2.0%. The modes nearest Γ also stand for the longer waves that the mesh misses, so their shares, and those of the lowest frequencies, depend on the mesh. The four-phonon rates are sampled at random, so the lifetime and share of a mode that is scattered mostly that way can be far off.", "It would be 34% higher without four-phonon scattering, the same with one isotope of each element, and 1% lower by relaxation times, which treat every collision as resisting the flow. Tunnelling between modes gives 14% of it, or 0.08 W/(m K), which is left out of the shares of the heat above. Our own correction for the longest sound waves, which phono3py's mesh samples poorly, gives 11% of the conductivity. In grains of 100 nm, whose walls scatter every phonon, it is 0.44 W/(m K), or 81% as much. That includes 0.08 W/(m K) of tunnelling, which was calculated again with the walls' scattering added to the modes' widths. Of the heat in those grains, tunnelling aside, half is carried below 33 cm⁻¹ and nine tenths below 83, and the lowest three branches carry 61%. With tunnelling, the conductivity within such a grain is 0.56 W/(m K) along a, 0.56 along b and 0.20 along c. Tunnelling isn't calculated again for the mean values without four-phonon scattering and with one isotope of each element, but is held at 0.08 W/(m K).", "By the fitted force constants, the lowest optical mode at Γ is 36 cm⁻¹, moving the atoms mostly perpendicular to c, with 41% of its kinetic energy on Te (28% on Te2 and 13% on Te1), 32% on Au and 26% on Ag; and the lowest mode of the waves that double the cell, at A, is 23 cm⁻¹, moving the atoms mostly perpendicular to c, with 61% of its kinetic energy on Au and 33% on Te (33% on Te1). Under 40 cm⁻¹ the fit can be off by tens of cm⁻¹, and can hide a weak instability. A mode can be low because its atoms are heavy, so these shares needn't show which atom is held most loosely.", "At 600 K its phonons are strongly damped. Heat then also shifts their frequencies, which is left out, and can change the value by a third or more.", "A separate calculation of its harmonic spectrum, by frozen waves, found no imaginary mode at its own wavevectors."]}, "run_times": {"this_property": ["Drawing of randomly displaced supercells: 1 s on 4 vCPUs (AMD EPYC).", "r²SCAN+rVV10 single point, 128 runs: from 7 s (18 atoms, 36 k-points) to 1.8 min (30 atoms, 64 k-points) on 16 vCPUs, summing to 67 min.", "phono3py and FourPhonon, phonon Boltzmann transport with three-phonon scattering and randomly sampled four-phonon processes, after a fit of force constants to given forces (6 atoms, 2,601 three-phonon q-points): 3.7 min on 16 vCPUs (Intel Xeon).", "Together these used 19 vCPU-hours."]}}